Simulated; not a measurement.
{"material": "Fm-3m Co(111) on Fm-3m Pt(111)", "family": "joints between two conductors", "design": {"substrate": "Pt", "film": "Co Fm-3m", "fit": 1}, "method": "One abrupt interface between two stoichiometric slabs in vacuum, at 0 K, with the film strained to the substrate. Indices are on the axes of each space group's standard setting. Each crystal was relaxed beforehand in r²SCAN+rVV10 in VASP. The learned potential PET-MAD ranked its faces and endings, and with D3 chose the arrangement, and but for magnetic metals and some other magnets set the film's thinning and inner displacements and each slab's far face, which DFT holds as they are. r²SCAN+rVV10 in our DFT code (PAW, 480 eV, dipole correction) relaxed up to 6 Å on each side of the interface, and the same atoms of each slab alone, for up to three pairs of endings. The values are those of the pair with the highest work of separation less the cost of its two cuts, which is the potential's less what the bare slabs gain in DFT.", "check_against_measurements": {"summary": "The works were compared with published values for 30 pairs. The 6 pairs of solid elements, whose values rest on estimated surface energies, were 0.27 J/m² off (root mean square), but the 24 of a metal on a carbide, nitride or boride, mostly measured as liquid drops and then raised by 28% (the median by which the solid metals' calculated surface energies exceed their liquids' measured surface tensions), were 1.3 J/m² too high on average, and their differences hardly beat predicting none (1.15 against 1.26 J/m²). The work functions of 41 faces, nearly all of elements, were 0.31 eV off, and 0.11 eV too low on average. Works between other compounds, and the distance, are unchecked. About a fifth of the library was added after this comparison: most of its magnets, ordered alloys and semimetals, every crystal of over 24 atoms, and those with Pr, Nd or a noble gas.", "properties": {"work of separation": {"bar": "missed, with an error in a change of 1.18 J/m², against a bar of 0.45 and 1.44 for predicting no change", "least_change_taken_as_resolved": "1.45 J/m²"}, "contact potential": {"bar": "missed, with an error in a change of 0.41 eV, against a bar of 0.30 and 0.82 for predicting no change", "least_change_taken_as_resolved": "0.45 eV"}}}, "warnings": ["Nothing tests how far the two crystals would react in time, or whether this interface could be grown. Other faces, endings or oxygen contents can give very different values."], "substrate": {"formula": "Pt", "space_group": "Fm-3m", "lattice_lengths_A": [3.935, 3.935, 3.935], "face": "(111)", "cells_in_the_ending": 1, "outer_planes_before_relaxing": "Pt, Pt at 2.3 Å", "bare_work_function_eV": 5.85}, "film": {"formula": "Co", "space_group": "Fm-3m", "lattice_lengths_A": [3.502, 3.502, 3.502], "face": "(111)", "cells_in_the_ending": 1, "outer_planes_before_relaxing": "Co, Co at 2.0 Å", "note": "The lattice lengths are the unstrained crystal's, and the bare levels the strained film's.", "bare_work_function_eV": 5.32}, "fit": "4 cells of Co(111) on 3 of Pt(111), with [1-10] along [1-21], in 20.1 Å² and 42 atoms; the film is strained by −2.7% and −2.7% in the plane and +3.0% along its normal", "values": {"work_of_separation_J_per_m2": 4.59, "shortest_distance_across_A": 2.42, "contact_potential_eV": -0.52}, "standard_errors": {}, "definitions": {"work_of_separation_J_per_m2": "The energy to part the interface into two relaxed slabs, with the film still strained.", "shortest_distance_across_A": "The shortest distance between an atom of the substrate and one of the film.", "contact_potential_eV": "The film's work function less the substrate's, on the bare faces that join."}, "search": ["the learned potential PET-MAD, with D3's dispersion, relaxed 32 placings, and has a work of separation of 4.55 J/m² for this one", "the potential has no spin, and was given Ni in place of Co", "in the search, ferromagnetic Co kept its bulk's structure throughout"], "other_endings": [], "bonding": "shortest distance across 2.42 Å (Co–Pt, the film's atom first); contacts within 1.17 times their covalent radii and 0.7 Å of both atoms' shortest: Co–Pt 34.8 per nm² at 2.42–2.59 Å", "structure": {"cell_A": [[0.0, 4.82, 0.0], [-4.174, -2.41, 0.0], [0.0, 0.0, 38.4]], "symbols": "Pt Pt Pt Pt Pt Pt Pt Pt Pt Pt Pt Pt Pt Pt Pt Pt Pt Pt Co Co Co Co Co Co Co Co Co Co Co Co Co Co Co Co Co Co Co Co Co Co Co Co", "substrate_atoms": 18, "positions_from_the_learned_potential_A": [[-1.39, 0.81, 7.19], [-2.78, 1.61, 9.48], [-0.0, -0.0, 11.73], [-1.39, 0.8, 13.99], [-2.79, 1.59, 16.25], [-2.77, -0.01, 18.6], [-2.78, -1.6, 7.19], [-4.17, -0.8, 9.48], [-1.39, 2.41, 11.73], [-2.78, 3.21, 13.99], [-4.15, -0.82, 16.25], [-4.16, 2.4, 18.61], [-4.17, 0.81, 7.19], [-1.39, 4.02, 9.48], [-2.78, 0.0, 11.73], [-4.17, 0.8, 13.99], [-1.38, 4.02, 16.25], [-1.37, 2.39, 18.45], [-4.17, 2.4, 31.21], [-0.69, 1.19, 29.13], [-1.38, -0.01, 27.05], [-4.17, 2.4, 24.97], [-0.69, 1.19, 22.89], [-1.38, -0.01, 20.8], [-4.17, -0.01, 31.21], [-0.69, 3.6, 29.13], [-1.38, 2.4, 27.05], [-4.17, -0.01, 24.97], [-0.69, 3.6, 22.89], [-1.38, 2.4, 20.8], [-2.08, 3.6, 31.21], [-2.77, -0.01, 29.13], [-3.47, -1.22, 27.05], [-2.08, 3.6, 24.97], [-2.77, -0.01, 22.89], [-3.47, -1.22, 20.8], [-2.08, 1.19, 31.21], [-2.77, 2.4, 29.13], [-3.47, 1.19, 27.05], [-2.08, 1.19, 24.97], [-2.77, 2.4, 22.89], [-3.47, 1.19, 20.8]], "relaxed_positions_A": [[-1.39, 0.81, 7.19], [-2.78, 1.61, 9.48], [0.0, 0.0, 11.73], [-1.4, 0.81, 13.99], [-2.8, 1.61, 16.27], [-2.79, -0.0, 18.59], [-2.78, -1.6, 7.19], [-4.17, -0.8, 9.48], [-1.39, 2.41, 11.73], [-2.79, 3.22, 13.99], [-4.19, -0.8, 16.27], [-4.18, 2.41, 18.59], [-4.17, 0.81, 7.19], [-1.39, 4.02, 9.48], [-2.78, 0.0, 11.73], [-4.18, 0.81, 13.99], [-1.4, 4.02, 16.27], [-1.4, 2.41, 18.56], [-4.16, 2.4, 31.12], [-0.68, 1.2, 29.04], [-1.38, -0.01, 26.96], [-4.16, 2.4, 24.93], [-0.68, 1.18, 22.89], [-1.38, -0.01, 20.77], [-4.16, -0.01, 31.12], [-0.68, 3.61, 29.04], [-1.38, 2.4, 26.96], [-4.16, -0.01, 24.91], [-0.68, 3.61, 22.88], [-1.38, 2.39, 20.98], [-2.07, 3.61, 31.12], [-2.77, -0.01, 29.04], [-3.46, -1.21, 26.96], [-2.08, 3.61, 24.91], [-2.77, -0.01, 22.84], [-3.47, -1.23, 20.77], [-2.07, 1.2, 31.12], [-2.77, 2.4, 29.04], [-3.46, 1.2, 26.96], [-2.08, 1.19, 24.91], [-2.78, 2.4, 22.89], [-3.48, 1.19, 20.77]], "largest_force_eV_per_A": 0.066}, "run_times": ["structure search with the learned potential PET-MAD and D3 (42 atoms): 53 s on 16 vCPUs (Intel Xeon).", "r²SCAN+rVV10 relaxation of a slab in our DFT code, 3 runs (18 to 42 atoms): 32 to 372 s each on 16 vCPUs (AMD EPYC).", "r²SCAN+rVV10 single point of a slab in our DFT code (42 atoms): 1,907 s on 16 vCPUs (AMD EPYC).", "r²SCAN+rVV10 single point of a slab in our DFT code, 2 runs (18 to 24 atoms): 20 to 70 s each on 16 vCPUs (AMD EPYC)."]}